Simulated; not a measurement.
{"property": "how strain changes a hop's barrier", "host": "C54 TiSi2", "formula": "TiSi2", "defect": "P on a site of Si paired with a vacancy of Si", "symbol": "P_Si–v_Si", "method": "Plane-wave PAW DFT, in a supercell of 96 sites with 4×4×4 k-points, Methfessel–Paxton smearing of 0.2 eV and the defect's own symmetry, at 0 K and without vibrations, dispersion or spin–orbit coupling. The starts are the lowest form and the highest saddle of the lowest path for long-range travel that a search with elastic bands had found in r²SCAN, without strain and with an older build. That path keeps the vacancy within 4.7 Å of the guest. PBEsol relaxed the atoms to 0.005 eV/Å without strain, and to 0.01 at each strain of the series. The saddle, to twice those forces, came from a minimum-mode search on 2×2×2 k-points that tested its curvature and order once but not its ends, and was mostly followed by relaxations across that mode and our own Newton steps along it. r²SCAN and RPBE each moved the atoms again, without strain. Each method has its own lattice and elastic constants, and its cutoff's middle is 390 eV in PBEsol, 450 eV in r²SCAN and 390 eV in RPBE. Each relaxed cell was searched for lower electronic states of that symmetry. A strained one starts from the unstrained structure and magnetic order, so another form may come lower under strain. Dipoles come from the stress less the perfect supercell's, averaged over the defect's own symmetry.", "known_error": "This kind missed its check against measurements. The main methods missed five measured migration volumes, all small and four of them in metals, by 93% of their mean size on average, and one in its sign. PBEsol came within 15% on average of ten activation volumes of diffusion in Cu, Ag, Au and Al, but those are mostly the vacancy's formation. Five interstitials' anisotropies at rest in bcc metals came within 4% on average, though four were measured only as one range. No compound or saddle's anisotropy was checked. The k-mesh suits the barrier and the migration volume, in which its error mostly cancels, but is coarse for each state's own relaxation volume and dipole. ", "definitions": "Strain and stress are positive in tension. The conventional cell's a lies along x and its b in the plane of x and y, and tensors are listed as xx, yy, zz, yz, xz and xy. The elastic dipole is minus the formation energy's slope in the strain, with the atoms' chemical potentials fixed. The relaxation volume is that energy's slope in the pressure, where 1 Å³ is 6.24 meV/GPa. It's the crystal's change of volume at a fixed number of sites. An atom's listed neighbours are only its nearest, and may leave out bonds that are over about a tenth longer. So these volumes and the series leave out the new site that a vacancy's atom may take elsewhere, which its formation volume and enthalpy would include. The barrier is the saddle's energy over the lowest form's, which needn't lie beside it, and leaves out the defect's formation. The migration dipole is the saddle's less the mean over the lowest form's orientations, and a positive migration volume means that pressure raises the barrier. Under biaxial strain the crystal is a film on the named plane with a free face, and under uniaxial stress a bar along the named direction with free sides, both by linear elasticity.", "notes": ["In this host the slopes under biaxial strain or uniaxial stress may depend on the k-mesh. In three of eight repeats on a finer k-mesh in non-cubic metals, a single defect's slope under biaxial strain or uniaxial stress moved by 12 to 17%, while its volume held.", "Another saddle on the path lay within 0.15 eV of this one, and could become the highest under strain.", "Another path's top lay within 0.15 eV of this saddle, and could come lower under strain.", "Without strain, one such path runs only along one line, or any equivalent one, and the search found none as low that spreads further."], "host_crystal": {"space_group": "Fddd", "a_b_c_Å": {"PBEsol": [4.761, 8.179, 8.499], "r²SCAN": [4.779, 8.228, 8.52], "RPBE": [4.836, 8.321, 8.611]}, "volume_per_atom_Å3": {"PBEsol": 13.79, "r²SCAN": 13.96, "RPBE": 14.44}, "bulk_modulus_GPa": {"PBEsol": 151, "r²SCAN": 147, "RPBE": 133}, "elastic_constants_in_PBEsol_GPa": {"C11": 336, "C12": 31, "C13": 87, "C22": 338, "C23": 27, "C33": 428, "C44": 76, "C55": 111, "C66": 124}}, "lowest_form": {"structure_in_PBEsol": {"point_group_within_0.04_Å": "1", "in_words": "One P has 4 Ti at 2.47 to 2.67 Å and 3 Si at 2.47 to 2.72 Å, and lies on a site of Si, which in the perfect crystal has 10 neighbours at a mean 2.65 Å. A site of Si, which in the perfect crystal has 10 neighbours at a mean 2.65 Å, is empty, with 2 Ti at 2.49 to 2.52 Å, 4 Si at 2.50 to 2.69 Å, 1 P at 2.68 Å and 3 Ti at 2.71 to 2.75 Å from its middle.", "nearest_atoms_Å": ["P -1.15 0.70 0.01", "Si -0.01 1.32 2.12", "Ti -0.05 0.02 -2.09", "Ti -2.41 0.04 2.06", "Si 2.32 -1.29 -2.13", "Si -0.01 -1.31 2.13", "Ti 2.32 0.00 2.10", "Si -2.41 1.35 -2.14", "Si 1.15 -3.28 -0.01", "Ti 1.12 2.06 -0.02", "Ti -1.24 -1.96 -0.01", "Si 3.46 0.68 -0.03", "Si -1.23 3.42 -0.02", "Ti 3.54 -2.02 -0.01"]}, "Bader_charges_and_volumes_in_PBEsol": "P -1.14 e and 18.5 Å³; the perfect host's Si -0.54 e and 15.6 Å³; the perfect host's Ti +1.08 e and 10.2 Å³", "elastic_dipole_eV": {"PBEsol": [-2.3, -4.1, -2.7, -0.5, -0.7, -0.1], "r²SCAN": [-1.5, -2.9, -1.8, -0.5, -0.6, 0.0], "RPBE": [-1.6, -3.2, -2.1, -0.5, -0.5, 0.0]}, "relaxation_volume_Å3": {"PBEsol": -3.3, "r²SCAN": -2.3, "RPBE": -2.8}}, "saddle": {"structure_in_PBEsol": {"point_group_within_0.04_Å": "1", "in_words": "One P has 2 Ti at 2.46 to 2.47 Å, 3 Si at 2.52 to 2.74 Å and 2 Ti at 2.67 Å, and lies on a site of Si, which in the perfect crystal has 10 neighbours at a mean 2.65 Å. One Si lies between the sites, with 2 Ti at 2.41 to 2.45 Å and 2 Si at 2.52 to 2.55 Å. A site of Si, which in the perfect crystal has 10 neighbours at a mean 2.65 Å, is empty, with 1 Ti at 2.46 Å, 1 Si at 2.50 Å, 4 Ti at 2.66 to 2.79 Å, 1 P at 2.67 Å and 2 Si at 2.67 to 2.72 Å from its middle. A site of Si, which in the perfect crystal has 10 neighbours at a mean 2.65 Å, is empty, with 5 Ti at 2.49 to 2.84 Å and 4 Si at 2.50 to 2.76 Å from its middle.", "nearest_atoms_Å": ["P -1.33 1.27 -0.75", "Si 0.54 -0.48 0.21", "Ti 2.27 0.70 1.41", "Ti -1.47 -1.40 -0.86", "Ti -0.21 0.62 -2.84", "Ti -2.58 0.66 1.29", "Ti 0.97 -1.36 3.42", "Si -1.39 -0.07 3.44", "Si 2.16 -0.68 -2.92", "Si -0.14 1.91 1.38", "Si 0.96 -2.73 -0.85", "Si 2.19 -2.08 1.34", "Si -2.57 1.98 -2.93", "Ti 0.96 2.66 -0.77", "Ti 3.37 -1.39 -0.80", "Si -2.54 -2.06 1.32", "Ti -0.20 -3.41 1.31", "Si 3.33 1.32 -0.79"]}, "Bader_charges_and_volumes_in_PBEsol": "P -1.14 e and 17.8 Å³; Si -0.37 e and 18.3 Å³", "elastic_dipole_eV": {"PBEsol": [1.5, -5.0, -0.7, 3.2, 1.5, 1.1], "r²SCAN": [2.7, -3.4, 0.8, 3.4, 1.4, 1.2], "RPBE": [2.0, -3.7, 0.0, 2.9, 1.5, 1.0]}, "relaxation_volume_Å3": {"PBEsol": -1.7, "r²SCAN": -0.3, "RPBE": -1.0}}, "hop": {"largest_moves_between_its_ends": "Si by (1.3, 0.6, -2.2) Å", "barrier_eV": {"PBEsol": 0.88, "r²SCAN": 0.91, "RPBE": 0.82}, "migration_dipole_eV": {"PBEsol": [3.9, -0.9, 2.0, 3.2, 1.5, 1.1], "r²SCAN": [4.2, -0.6, 2.5, 3.4, 1.4, 1.2], "RPBE": [3.6, -0.5, 2.1, 2.9, 1.5, 1.0]}, "migration_volume_Å3": {"PBEsol": 1.6, "r²SCAN": 2.0, "RPBE": 1.9}, "slopes_of_the_barrier": {"meV_per_%_of_biaxial_strain": {"(0 0 1)": {"PBEsol": -24, "r²SCAN": -30, "RPBE": -25}}, "meV_per_%_of_strain_under_uniaxial_stress": {"[1 0 0]": {"PBEsol": -35, "r²SCAN": -37, "RPBE": -32}}}, "classical_rates_with_an_assumed_prefactor_of_1e13_per_s": {"at_400_°C": {"log10_of_hops_per_s": {"PBEsol": 6.4, "r²SCAN": 6.2, "RPBE": 6.9}, "factor_at_1_GPa_of_pressure": {"PBEsol": 0.84, "r²SCAN": 0.81, "RPBE": 0.82}, "range_of_the_methods_in_decades": 0.7}}}, "agreement_of_the_methods": "Each of the defect's volumes and slopes has 3 methods. Of the 5 that aren't close to zero, they agree on every sign, and their range is a median 21% of the largest size.", "series_in_PBEsol": {"hydrostatic_pressure": {"volume_change_%": [-1.5, 0.0, 1.5], "pressure_GPa": [2.35, 0.0, -2.19], "lowest_form": {"mean_distance_from_P_to_its_4_nearest_Ti_Å": [2.555, 2.568, 2.581], "mean_distance_from_an_empty_site_of_Si_to_its_neighbours_Å": [2.603, 2.618, 2.633]}, "saddle": {"mean_distance_from_P_to_its_4_nearest_Ti_Å": [2.557, 2.569, 2.581], "mean_distance_from_an_empty_site_of_Si_to_its_neighbours_less_any_that_has_left_its_site_Å": [2.647, 2.662, 2.677]}, "barrier_eV": [0.901, 0.878, 0.856]}, "biaxial_strain_on_(0 0 1)": {"strain_%": [-2.0, -1.0, 0.0, 1.0, 2.0], "stress_GPa": [-7.89, -3.73, 0.0, 3.33, 6.28], "volume_change_per_unit_strain": 1.73, "lowest_form": {"mean_distance_from_P_to_its_4_nearest_Ti_Å": [2.537, 2.552, 2.568, 2.584, 2.599], "mean_distance_from_an_empty_site_of_Si_to_its_neighbours_Å": [2.583, 2.6, 2.618, 2.637, 2.656]}, "saddle": {"mean_distance_from_P_to_its_4_nearest_Ti_Å": [2.539, 2.554, 2.569, 2.583, 2.597], "mean_distance_from_an_empty_site_of_Si_to_its_neighbours_less_any_that_has_left_its_site_Å": [2.623, 2.642, 2.662, 2.682, 2.702]}, "barrier_eV": [0.927, 0.902, 0.878, 0.854, 0.829]}, "uniaxial_stress_along_[1 0 0]": {"strain_%": [-1.0, 0.0, 1.0], "stress_GPa": [-3.27, 0.0, 3.06], "volume_change_per_unit_strain": 0.73, "lowest_form": {"mean_distance_from_P_to_its_4_nearest_Ti_Å": [2.563, 2.568, 2.573], "mean_distance_from_an_empty_site_of_Si_to_its_neighbours_Å": [2.61, 2.618, 2.626]}, "saddle": {"mean_distance_from_P_to_its_4_nearest_Ti_Å": [2.565, 2.569, 2.572], "mean_distance_from_an_empty_site_of_Si_to_its_neighbours_less_any_that_has_left_its_site_Å": [2.652, 2.662, 2.671]}, "barrier_eV": [0.915, 0.878, 0.844]}}, "run_times": ["PBEsol relaxation and search for lower states of the perfect supercell, in the DFT code (96 atoms): 91 s on 32 vCPUs (AMD EPYC).", "PBEsol relaxation and search for lower states, in the DFT code (95 atoms): 154 s on 32 vCPUs (AMD EPYC).", "PBEsol relaxations and searches for lower states under strain of the perfect supercell, in the DFT code, 3 runs (96 atoms): 197 to 378 s each on 32 vCPUs (AMD EPYC).", "PBEsol relaxations and searches for lower states under strain, in the DFT code, 3 runs (95 atoms): 290 to 631 s each on 32 vCPUs (AMD EPYC).", "PBEsol saddle search, in the DFT code (95 atoms): 94 s on 32 vCPUs (AMD EPYC).", "PBEsol saddle search and search for lower states, in the DFT code (95 atoms): 141 s on 32 vCPUs (AMD EPYC).", "PBEsol saddle searches and searches for lower states under strain, in the DFT code, 3 runs (95 atoms): 360 to 548 s each on 32 vCPUs (AMD EPYC).", "r²SCAN relaxation and search for lower states of the perfect supercell, in the DFT code (96 atoms): 160 s on 32 vCPUs (AMD EPYC).", "r²SCAN relaxation and search for lower states, in the DFT code (95 atoms): 406 s on 32 vCPUs (Intel Xeon).", "r²SCAN saddle search and search for lower states, in the DFT code (95 atoms): 473 s on 32 vCPUs (AMD EPYC).", "RPBE relaxation and search for lower states of the perfect supercell, in the DFT code (96 atoms): 89 s on 32 vCPUs (AMD EPYC).", "RPBE relaxation and search for lower states, in the DFT code (95 atoms): 224 s on 32 vCPUs (AMD EPYC).", "RPBE saddle search and search for lower states, in the DFT code (95 atoms): 243 s on 32 vCPUs (AMD EPYC)."]}